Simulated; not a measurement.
{"formula": "La5Ga3", "space_group": "I4/mcm", "property": "magnetic ground state among collinear orders", "method": {"name": "r²SCAN", "program": "dft", "known_error": "On metals with no moment on V to Ni or in an f shell in our tests, it told rightly whether a magnet has a net moment or is an antiferromagnet in 4 of 7, gave moments to 7 of 18 that have no magnetic order, and made weak magnets' moments several times too large. Its competing phases and elements may have used any of our builds. Put on one zero, their energies agreed within 0.13 meV per atom in nine of ten, but about one magnetic run in fifty ended in another state."}, "notes": ["The moments are spins alone, and a site's is that within a sphere whose radius is about 0.4 of its atom's shortest bond.", "A label such as La2 counts that element's sites, in the structure's order.", "The polarisation is averaged over about 0.1 eV."], "caution": "Some of these results are doubtful; see the notes after them.", "structure": {"cell": {"a": 8.101, "c": 14.588}, "sites": [["La", "4c", 0, 0, 0], ["La", "16l", 0.1771, 0.6771, 0.1509], ["Ga", "4a", 0, 0, 0.25], ["Ga", "8h", 0.3859, 0.8859, 0]], "relaxed_in": "r²SCAN", "starting_structure": "a calculated one from the Open Quantum Materials Database"}, "values": {"magnetic_order": "ferromagnetic", "kind_of_order_is_decided_in_this_method": false, "net_moment_μB_per_formula_unit": 1.57, "magnetisation_T": 0.076, "site_moments_μB": {"La2": 0.15, "Ga1": -0.04}, "spin_polarisation_at_fermi_level_percent": 6, "list_of_orders": [{"order": "parallel spins", "energy_meV_per_magnetic_atom": 0}, {"order": "no moments", "energy_meV_per_magnetic_atom": 21}]}, "ground_state": {"method": "r²SCAN", "program": "dft", "energy_above_hull_meV_per_atom": 17}, "notes_on_the_results": {"notes": ["By their coarse meshes of k-points, the list's energies can be several meV off.", "The crystal lies 17 meV per atom above another structure of this formula, a measured one (COD 1528254) in space group P4/ncc.", "The magnetic order is undecided, since a rougher run with opposed spins, which are slight within the atomic spheres, ended near or below parallel spins and wasn't followed up. The values are for the lowest of the other states. DFT often gives a metal weak moments that the real one lacks, so this one's may not be real.", "No state is clearly lower than this one, of those found from 13 collinear starts. The list's distances and energies, per magnetic atom, are from rougher runs with fewer k-points, on the structure relaxed from parallel spins. With the two compared states relaxed and with the full k-points, the best other state lies 19.2 meV per magnetic atom higher. One rougher run, whose opposed spins are slight within the atomic spheres, ended 3.3 meV per magnetic atom above parallel spins, and isn't counted among the other states. So parallel spins may lead by less or not at all. The atoms that count as magnetic here are 4/5 of the La."]}}